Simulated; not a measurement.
{"formula": "BaTi2O5", "space_group": "Pnma", "property": "surface energy and band edges", "of": {"face": "(0 0 1)", "termination": "O, with Ba at 0.47 Å beneath it as cut"}, "method": {"name": "r²SCAN on a slab, with HSE06 for the band edges that are marked so", "program": "dft", "known_error": "In our tests on ten faces, ionisation energies were on average 0.4 eV off in HSE06 and 0.8 in r²SCAN, and up to 1.1 and 1.7 too low (MgO), and seven faces' affinities 0.3 and 0.4 eV off on average, and up to 0.9 and 1.2; the surface energy is untested."}, "notes": ["The band edges are the crystal's own, and leave out the face's states in the gap.", "The cut breaks 14.9 Ba–O (2.76 to 3.04 Å) and 5.0 Ti–O (1.93 Å) bonds per nm², for the two new faces together.", "The slab is bare and stoichiometric. A learned potential (PET-OMat) chose its cut and starting positions, from which r²SCAN relaxed it, with its middle held. A reconstruction may have been missed.", "The remaining notes are on the crystal's structure and ground state.", "In a wide-gap oxide of Ti, V, Nb, Ta, Mo or W, the gap in r²SCAN is typically 0 to 15% below the measured edge of absorption, by our tests."], "caution": "Some of these results are doubtful; see the notes after them.", "structure": {"cell": {"a": 10.304, "b": 3.919, "c": 10.913}, "sites": [["Ba", "4c", 0.05, 0.25, 0.177], ["Ti", "4c", 0.1468, 0.25, 0.5923], ["Ti", "4c", 0.2662, 0.25, 0.8974], ["O", "4c", 0.0996, 0.25, 0.9246], ["O", "4c", 0.1992, 0.25, 0.417], ["O", "4c", 0.2654, 0.25, 0.7201], ["O", "4c", 0.3258, 0.25, 0.0694], ["O", "4c", 0.4893, 0.25, 0.8508]], "relaxed_in": "r²SCAN", "starting_structure": "a calculated one from the Materials Project", "slab": {"atoms": 64, "thickness_A": 21.8, "surface_cell": {"a": 3.92, "b": 10.3, "gamma": 90.0}}}, "values": {"surface_energy_J_per_m2": 0.82, "ionisation_energy_eV": 6.51, "electron_affinity_eV": 3.21, "ionisation_energy_hse06_eV": 7.27, "electron_affinity_hse06_eV": 2.73, "gap_at_face_eV": 2.87, "filled_surface_states_above_valence_top_eV": 0.43, "tensile_surface_stress_averaged_over_directions_N_per_m": 2.5, "outer_atoms_move_out_from_slab_middle_A": {"O": -0.24}}, "ground_state": {"method": "r²SCAN", "program": "dft", "energy_above_hull_meV_per_atom": 1, "magnetic_order": "none"}, "notes_on_the_results": {"notes": ["Relaxing moves O atoms by up to 1.2 Å, so the values are of a face that has rearranged, and may no longer end as it was cut."]}, "run_times": {"this_property": ["The learned potential PET-OMat, first guess at the structure, which DFT may not use (32 atoms): 28 s on 4 vCPUs (Intel Xeon).", "The learned potential PET-OMat, screening and relaxations of candidate slabs, 5 runs: from 81 s (at most 128 atoms, 1 face) to 12 min (at most 128 atoms, 12 faces) on 16 vCPUs (AMD EPYC), summing to 21 min.", "r²SCAN relaxation in a fixed cell, 6 runs (cell with vacuum): from 19 s (32 atoms, 10 k-points, 8 steps) to 2.0 min (160 atoms, 4 k-points, 7 steps) on 16 vCPUs (AMD EPYC), summing to 4.9 min.", "r²SCAN single point, 7 runs (32 atoms): from 18 s (28 k-points) to 36 s (12 k-points, cell with vacuum) on 4 vCPUs (AMD EPYC), summing to 2.8 min.", "r²SCAN single point, 5 runs (cell with vacuum): from 28 s (64 atoms, 12 k-points) to 66 s (160 atoms, 4 k-points) on 16 vCPUs (AMD EPYC), summing to 3.1 min.", "r²SCAN single point with band energies, 3 runs (cell with vacuum): from 43 s (64 atoms, 12 k-points, bands at 21 k-points) to 2.1 min (160 atoms, 4 k-points, bands at 12 k-points) on 16 vCPUs (AMD EPYC), summing to 3.8 min.", "r²SCAN single point with band energies, 2 runs (32 atoms, bands at 1 k-point): 11 s (12 k-points) and 16 s (24 k-points) on 4 vCPUs (AMD EPYC).", "HSE06 single point with band energies (32 atoms, 12 k-points, bands at 1 k-point): 24 s on 16 vCPUs (AMD EPYC).", "HSE06 single point, 2 runs (32 atoms, 8 k-points, cell with vacuum): 6.2 to 6.7 min each on 16 vCPUs (AMD EPYC).", "HSE06 single point (96 atoms, 4 k-points, cell with vacuum): 40 min on 32 vCPUs (AMD EPYC).", "Together these used 34 vCPU-hours.", "These runs were for 3 cuts of its faces together."]}}